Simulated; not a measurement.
{"formula": "La2Ni4GaSb3", "space_group": "P-4m2", "property": "surface energy and work function", "of": {"face": "(1 1 2)", "termination": "NiSb, with La2Ni2GaSb at 0.66 Å beneath it as cut"}, "method": {"name": "r²SCAN on a slab", "program": "dft", "known_error": "In our r²SCAN tests, work functions were 0.2 eV too low on average and up to 0.7 (37 faces of 16 crystals), and five elements' mean surface energies within 21% of measurement; compounds' are untested."}, "notes": ["The slab has no spin, so any moment that Ni would take up at the face is left out.", "The surface stress is rough: in our test on one face of a metal, it went from 0.8 to 1.9 N/m with the mesh and the thickness.", "The cut breaks 10.9 La–Ni (3.33 to 3.37 Å), 8.2 La–Sb (3.31 to 3.37 Å), 8.2 Ni–Sb (2.50 to 2.55 Å), 2.7 Ga–Sb (3.09 Å), 2.7 La–Ga (3.37 Å) and 2.7 Ni–Ga (2.50 Å) bonds per nm², besides 2.7 Ni–Ni (3.09 Å) contacts, for the two new faces together.", "The slab is bare and stoichiometric. A learned potential (PET-OMat) chose its cut and starting positions, from which r²SCAN relaxed it. A reconstruction may have been missed, and no other thickness was tried.", "The values leave out spin–orbit coupling."], "structure": {"cell": {"a": 4.367, "c": 10.151}, "sites": [["La", "2g", 0, 0.5, 0.2478], ["Ni", "1a", 0, 0, 0], ["Ni", "1b", 0.5, 0.5, 0], ["Ni", "2g", 0, 0.5, 0.6204], ["Ga", "1c", 0.5, 0.5, 0.5], ["Sb", "1d", 0, 0, 0.5], ["Sb", "2g", 0, 0.5, 0.8705]], "relaxed_in": "r²SCAN", "starting_structure": "a calculated one from the Alexandria database", "slab": {"atoms": 40, "thickness_A": 10.6, "surface_cell": {"a": 6.18, "b": 11.88, "gamma": 90.0}}}, "values": {"surface_energy_J_per_m2": 1.05, "work_function_eV": 3.88, "tensile_surface_stress_averaged_over_directions_N_per_m": 0.1, "outer_atoms_move_out_from_slab_middle_A": {"Sb": 0.08, "Ni": -0.44}}, "ground_state": {"method": "r²SCAN", "program": "dft", "energy_above_hull_meV_per_atom": 26, "magnetic_order": "none"}, "run_times": {"this_property": ["The learned potential PET-OMat, first guess at the structure, which DFT may not use (10 atoms): 17 s on 4 vCPUs (AMD EPYC).", "The learned potential PET-OMat, screening and relaxations of candidate slabs, 3 runs (at most 112 atoms): from 27 s (1 face) to 5.8 min (13 faces) on 16 vCPUs (AMD EPYC), summing to 6.9 min.", "r²SCAN relaxation in a fixed cell, 4 runs (cell with vacuum): from 2.0 min (20 atoms, 81 k-points, 4 steps) to 10 min (40 atoms, 45 k-points, 6 steps) on 16 vCPUs, summing to 28 min.", "r²SCAN single point, 8 runs: from 22 s (10 atoms, 1,183 k-points) to 4.6 min (40 atoms, 91 k-points, cell with vacuum) on 16 vCPUs, summing to 16 min.", "Together these used 13 vCPU-hours.", "These runs were for 4 cuts of its faces together."]}}